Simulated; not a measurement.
{"formula": "Cu2BeGeTe4", "space_group": "I-4", "property": "surface energy and band edges", "of": {"face": "(1 0 3)", "terminations": ["Ge, with Te at 0.43 Å beneath it as cut", "Te, with Cu at 0.33 Å, Te at 0.62 Å and Cu at 1.14 Å beneath it as cut"]}, "method": {"name": "r²SCAN+rVV10 on a slab", "program": "dft"}, "notes": ["The cut breaks 4.8 Cu–Te (2.55 Å), 3.2 Ge–Te (2.63 Å) and 1.6 Be–Te (2.44 Å) bonds per nm², for the two new faces together.", "The slab's two sides differ, so its energy and stress are their means, and any pair of numbers is in the order of the terminations.", "The slab is bare and stoichiometric. A learned potential (PET-OMat) chose its cut.", "The values leave out spin–orbit coupling.", "The remaining notes are on the crystal's structure and ground state.", "r²SCAN+rVV10 puts Cu's and Ag's filled d levels too high, so such a compound's gap is typically 0.6 to 1.1 eV too narrow, and can close.", "With spin–orbit coupling a gap in r²SCAN+rVV10 is usually too narrow, so it needn't be nearer the real one than the gap without."], "caution": "Some of these results are doubtful; see the notes after them.", "structure": {"cell": {"a": 5.898, "c": 11.605}, "sites": [["Cu", "2a", 0, 0, 0], ["Cu", "2c", 0, 0.5, 0.25], ["Be", "2b", 0, 0, 0.5], ["Ge", "2d", 0, 0.5, 0.75], ["Te", "8g", 0.2371, 0.2484, 0.3821]], "relaxed_in": "r²SCAN+rVV10", "starting_structure": "a calculated one, made by putting other elements into a structure from the Materials Project or the Crystallography Open Database and relaxing it with the learned potential PET-OMat", "slab": {"atoms": 48, "thickness_A": 19.4, "surface_cell": {"a": 5.9, "b": 10.98, "gamma": 105.6}}}, "values": {"mean_surface_energy_J_per_m2": null, "ionisation_energy_eV": null, "electron_affinity_eV": null}, "ground_state": {"method": "r²SCAN+rVV10", "program": "dft", "energy_above_hull_meV_per_atom": 10, "magnetic_order": "none"}, "notes_on_the_results": {"notes": ["As cut, the slab seems to have an electric field inside, from a polar cut or from charge that passes between its sides, and it wasn't relaxed. Another termination of this face needn't have one. Such a field tilts a slab's levels, and makes its energy depend on its thickness. So its figures are unreliable, and none is given as a value."], "on_the_method": {"known_error": "None applies, since it gives no value."}}, "run_times": {"this_property": ["The learned potential PET-OMat, first guess at the structure, which DFT may not use (8 atoms): 9 s on 4 vCPUs (AMD EPYC).", "The learned potential PET-OMat, screening and relaxations of candidate slabs, 5 runs (at most 128 atoms): from 25 s (1 face) to 5.2 min (14 faces) on 16 vCPUs, summing to 9.0 min.", "r²SCAN+rVV10 single point, 39 runs: from 20 s (16 atoms, 90 k-points) to 6.0 min (64 atoms, 50 k-points, cell with vacuum) on 16 vCPUs (AMD EPYC), summing to 78 min.", "r²SCAN+rVV10 single point, 5 runs (8 atoms): from 18 s (144 k-points) to 29 s (160 k-points) on 4 vCPUs (AMD EPYC), summing to 1.9 min.", "r²SCAN+rVV10 relaxation in a fixed cell, 11 runs (cell with vacuum): from 58 s (24 atoms, 16 k-points, 6 steps) to 5.0 min (64 atoms, 28 k-points, 5 steps) on 16 vCPUs (AMD EPYC), summing to 28 min.", "HSE06 single point with band energies (8 atoms, 75 k-points, bands at 2 k-points): 24 s on 16 vCPUs (AMD EPYC).", "HSE06 single point, 3 runs: from 30 s (8 atoms, 75 k-points) to 35 min (32 atoms, 8 k-points, cell with vacuum) on 16 vCPUs (AMD EPYC), summing to 46 min.", "HSE06 single point, 2 runs (48 atoms, cell with vacuum): 37 min (6 k-points) and 59 min (8 k-points) on 32 vCPUs (AMD EPYC).", "r²SCAN+rVV10 single point with band energies, 2 runs (8 atoms, bands at 1 k-point): 9 s (75 k-points) and 12 s (5×5×5 k-mesh) on 4 vCPUs (AMD EPYC).", "r²SCAN+rVV10 single point with band energies (64 atoms, 15 k-points, bands at 22 k-points, cell with vacuum): 4.1 min on 16 vCPUs (AMD EPYC).", "Together these used 95 vCPU-hours.", "These runs were for 9 cuts of its faces together."]}}